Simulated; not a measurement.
{"formula": "C6H16Cl2N2O3", "space_group": "P2_1", "property": "Bader charges", "method": {"name": "r²SCAN+rVV10, with Bader's analysis of the density", "program": "our DFT code", "known_error": "In our tests on over 100 crystals, our DFT code's and VASP's mean charges of an element differed by 0.01 e in the median, and by about 0.3 e at most, in perchlorates, where our DFT code's match a calculation with all the electrons."}, "notes": ["Sites are numbered by element in the order of the structure's list, and are given only where an element's atoms differ by 0.05 e or more.", "A Bader charge is not an oxidation state: in a salt it's usually smaller, and in an alloy it also counts how the atoms share the space.", "Our own script averages the atoms' charges, and gives any maximum of the density on a bond between two like atoms of a non-metal or metalloid to those atoms.", "The remaining notes are on the crystal's structure and ground state.", "In a crystal of molecules, the gap in r²SCAN+rVV10 was typically 35 to 45% narrower than by G₀W₀ in our tests."], "values": {"mean_charges_e": {"C": 0.4, "H": 0.31, "O": -1.19, "N": -1.14, "Cl": -0.75}, "charges_of_unlike_sites_e": {"C1": 0.54, "C2": 0.25, "C3": 0.54, "C4": 0.27, "C5": 0.51, "C6": 0.31, "H1": 0.61, "H2": 0.07, "H3": 0.1, "H4": 0.08, "H5": 0.07, "H6": 0.61, "H7": 0.61, "H8": 0.52, "H9": 0.06, "H10": 0.49, "H11": 0.11, "H12": 0.49, "H13": 0.08, "H14": 0.49, "H15": 0.51, "H16": 0.03}, "mean_basin_volumes_Å3": {"C": 6.8, "H": 4.1, "O": 15.5, "N": 11.6, "Cl": 33.9}}, "structure": {"cell": {"a": 7.553, "b": 9.052, "c": 7.795, "beta": 112.94}, "sites": [["C", "2a", 0.0435, 0, 0.4243], ["C", "2a", 0.0735, 0.1378, 0.3236], ["C", "2a", 0.1534, 0.0364, 0.6315], ["C", "2a", 0.3296, 0.1165, 0.6291], ["C", "2a", 0.3989, 0.7984, 0.2063], ["C", "2a", 0.4429, 0.201, 0.807], ["H", "2a", 0.0184, 0.5821, 0.2424], ["H", "2a", 0.0515, 0.7102, 0.7196], ["H", "2a", 0.1062, 0.1131, 0.2027], ["H", "2a", 0.1043, 0.9014, 0.3876], ["H", "2a", 0.1915, 0.9365, 0.7163], ["H", "2a", 0.1699, 0.8886, 0.0087], ["H", "2a", 0.2152, 0.5568, 0.5949], ["H", "2a", 0.1971, 0.3152, 0.5089], ["H", "2a", 0.2968, 0.7322, 0.2419], ["H", "2a", 0.3419, 0.2438, 0.4085], ["H", "2a", 0.343, 0.2675, 0.8452], ["H", "2a", 0.3532, 0.5373, 0.0531], ["H", "2a", 0.4227, 0.0391, 0.5954], ["H", "2a", 0.422, 0.6468, 0.9127], ["H", "2a", 0.4341, 0.0135, 0.9677], ["H", "2a", 0.4624, 0.8813, 0.3159], ["O", "2a", 0.0476, 0.1375, 0.6915], ["O", "2a", 0.1525, 0.4683, 0.6195], ["O", "2a", 0.3052, 0.8681, 0.0304], ["N", "2a", 0.2415, 0.2181, 0.4652], ["N", "2a", 0.4688, 0.5919, 0.0399], ["Cl", "2a", 0.1205, 0.4383, 0.0948], ["Cl", "2a", 0.4195, 0.7252, 0.6547]], "relaxed_in": "r²SCAN+rVV10", "starting_structure": "a measured one from the Crystallography Open Database"}, "ground_state": {"method": "r²SCAN+rVV10", "program": "our DFT code", "energy_above_hull_meV_per_atom": 155, "magnetic_order": "none"}, "notes_on_the_results": {"notes": ["The remaining notes are on the crystal's structure and ground state.", "Another structure of this formula, a measured one (COD 2022065) in space group P2_1 too, made of separate Cl and C₆H₁₆O₃N₂ groups whose atoms are bonded differently, lies 34 meV per atom below the crystal."]}, "run_times": {"this_property": ["Our DFT code, r²SCAN+rVV10 single point with Bader charges (58 atoms, 80 k-points): 39 s on 16 vCPUs (Intel Xeon)."]}}